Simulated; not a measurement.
{"formula": "La3Mg7Ge4", "space_group": "C2/m", "property": "electric field gradients and quadrupole couplings", "method": {"name": "r²SCAN", "program": "dft", "known_error": "In our tests on 74 crystals, 83 quadrupole couplings of various elements lay typically 10% from the measured ones, and within 25% four times in five, though small ones can be far off."}, "notes": ["The gradients are for atoms at rest. Vzz is the tensor's principal value of largest size. A coupling is the size of eQVzz/h, for the isotope's tabulated quadrupole moment Q (Stone, IAEA, INDC(NDS)-0833, 2021). A site's number counts its element's sites in the structure's order."], "caution": "Some of these results are doubtful; see the notes after them.", "values": {"sites": {"La1": {"Vzz_1e21_V_per_m2": -4.3, "asymmetry": 0.47, "Vzz_axis": "at 12° to its shortest bond (to Ge)", "isotope": "139La", "quadrupole_coupling_size_MHz": 21.4, "highest_NQR_line_MHz": 4.48}, "La2": {"Vzz_1e21_V_per_m2": 8.56, "asymmetry": 0.36, "Vzz_axis": "at 87° to its shortest bond (to Ge)", "isotope": "139La", "quadrupole_coupling_size_MHz": 42.7, "highest_NQR_line_MHz": 9.02}, "Mg1": {"Vzz_1e21_V_per_m2": 0.83, "asymmetry": 0.95, "isotope": "25Mg", "quadrupole_coupling_size_MHz": 4.0, "highest_NQR_line_MHz": 1.07}, "Mg2": {"Vzz_1e21_V_per_m2": 1.08, "asymmetry": 0.95, "isotope": "25Mg", "quadrupole_coupling_size_MHz": 5.22, "highest_NQR_line_MHz": 1.39}, "Mg3": {"Vzz_1e21_V_per_m2": 0.33, "asymmetry": 0.52, "isotope": "25Mg", "quadrupole_coupling_size_MHz": 1.58, "highest_NQR_line_MHz": 0.453}, "Mg4": {"Vzz_1e21_V_per_m2": -0.66, "asymmetry": 0.89, "isotope": "25Mg", "quadrupole_coupling_size_MHz": 3.19, "highest_NQR_line_MHz": 0.859}, "Ge1": {"Vzz_1e21_V_per_m2": 6.1, "asymmetry": 0.67, "isotope": "73Ge", "quadrupole_coupling_size_MHz": 28.9, "highest_NQR_line_MHz": 4.64}, "Ge2": {"Vzz_1e21_V_per_m2": 7.19, "asymmetry": 0.28, "isotope": "73Ge", "quadrupole_coupling_size_MHz": 34.1, "highest_NQR_line_MHz": 5.64}}}, "structure": {"cell": {"a": 16.925, "b": 4.434, "c": 10.544, "beta": 124.54}, "sites": [["La", "2a", 0, 0, 0], ["La", "4i", 0.3086, 0, 0.2998], ["Mg", "2c", 0, 0, 0.5], ["Mg", "4i", 0.1622, 0, 0.4308], ["Mg", "4i", 0.3185, 0, 0.9797], ["Mg", "4i", 0.4905, 0, 0.7007], ["Ge", "4i", 0.119, 0, 0.8412], ["Ge", "4i", 0.3439, 0, 0.7381]], "relaxed_in": "r²SCAN", "starting_structure": "a calculated one from the Alexandria database"}, "ground_state": {"method": "r²SCAN", "program": "dft", "energy_above_hull_meV_per_atom": 26, "magnetic_order": "none"}, "notes_on_the_results": {"notes": ["At Mg1, Mg2, Mg3, Mg4, Ge1 and Ge2, a coarser mesh of k-points may change the gradient by up to a quarter, or by 0.04 × 10²¹ V/m² where it is small.", "Where the asymmetry is near 1, Vzz's sign and axis say little."]}, "run_times": {"this_property": ["r²SCAN single point with electric field gradients, 2 runs (14 atoms): 17 s (288 k-points) and 28 s (648 k-points) on 16 vCPUs (AMD EPYC)."]}}